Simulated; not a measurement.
{"formula": "ScHf2InN", "space_group": "P4/mmm", "property": "optical response and colour of a metal", "method": {"name": "r²SCAN", "program": "dft", "known_error": "In our tests on 21 metals, its reflectance near 633 nm missed the measured one by 4 percentage points in the median, but by 19 to 28 in copper, TiN and AuAl₂, and in an earlier test by 38 in VN."}, "notes": ["The spectrum is that of independent particles, without local fields or spin–orbit coupling. The free electrons' damping isn't calculated, but taken as 0.1 eV. The transitions between bands are smeared by 0.1 eV, and their lifetimes, which would smooth peaks and dips, are left out.", "A reflectance is a flat surface's at normal incidence, and the colour is that of its mirror reflection in daylight. They and ε are means over polarisations. The film is free-standing and has that mean ε, and the sunlight is AM1.5G. The sphere is far smaller than the wavelength, and a value for a range is a mean over photon energy. The dip is the lowest clear local minimum from 390 to 750 nm, and its place is only rough.", "The lowest plasmon is taken as the first energy at which ε₁ rises through zero with an ε₂ under 2, or under 5 if that zero is sharp. The strongest peak of energy loss can lie far higher. Over 8 eV ε₁ often grazes zero, so the plasmon can be many eV wide, and another zero could have counted. Its energy hasn't been tested against measurement."], "values": {"unscreened_plasma_energy_of_free_electrons_eV": 3.82, "least_unscreened_plasma_energy_over_polarisations_eV": 3.6, "polarisation_of_plasmon_and_onset": "along c", "lowest_plasmon_eV": 13.65, "interband_onset_eV": null, "reflectance_percent": {"450 nm": 55, "550 nm": 52, "633 nm": 43, "650 nm": 42}, "permittivity_at_633_nm": {"ε1": 14, "ε2": 14}, "dip_in_reflectance": {"wavelength_nm": 720, "reflectance_percent": 41}, "interband_ε2": {"0.5 eV": 20, "0.75 eV": 23, "1 eV": 21, "1.25 eV": 17, "1.5 eV": 14, "2 eV": 14, "3 eV": 18, "5 eV": 8.8}, "colour_CIELAB": {"L*": 77, "a*": -7, "b*": -4, "C*": 8}, "sunlight_absorbed_by_an_opaque_piece_percent": 50, "daylight_through_a_10_nm_film_percent": 19, "width_of_hyperbolic_range_eV": 0.0, "absorption_of_a_small_sphere_in_water_um2_per_um3": {"400 to 700 nm": 10, "700 to 1350 nm": 6.4}, "mean_interband_ε2_from_800_to_2500_nm": 19}, "structure": {"cell": {"a": 4.425, "c": 4.49}, "sites": [["Sc", "1a", 0, 0, 0], ["Hf", "2e", 0, 0.5, 0.5], ["In", "1c", 0.5, 0.5, 0], ["N", "1b", 0, 0, 0.5]], "relaxed_in": "r²SCAN", "starting_structure": "a calculated one from the Alexandria database"}, "ground_state": {"method": "r²SCAN", "program": "dft", "energy_above_hull_meV_per_atom": 106, "magnetic_order": "none"}, "notes_on_the_results": {"notes": ["The free electrons' plasma energy is 3.82 eV (3.6 across c and 4.2 along c). The plasmon is given for light polarised along c, where the crystal conducts best. That polarisation's ε₁ first rises through zero at 1.02 eV, but with an ε₂ of 14 that is too damped to count as a plasmon. The lowest zero that is sharp, or has little loss, is the plasmon at 13.65 eV.", "Up to 8 eV, the mean ε₂ of the transitions between bands has local peaks of 24 at 0.8 eV, 29 at 2.4 eV and 9.0 at 4.8 eV. For light polarised along c, the ε₂ of the transitions between bands is already over 1 at 0.3 eV, the lowest energy that is looked at, so no onset is given. A clear window, in which it stays under 1 just above the plasmon, is looked for only where the plasmon lies under 5 eV.", "Between 0.5 and 5 eV, a small sphere of it in water absorbs with its most prominent peak at 4.08 eV, where its cross-section for each volume is 62 μm² per μm³ and ε is −3.6 + 6.2i for the polarisation that absorbs most. The sphere's plasmon needs ε₁ near −3.5 and a small ε₂.", "From 5.47 eV to 5.99 eV, ε₁ is negative for one polarisation and positive for another, and that is the widest of several such stretches. But to count as hyperbolic it has to be larger in size than ε₂ in both, and no such range is 0.05 eV wide. Within that stretch it comes nearest at 5.59 eV, where ε is −0.91 + 6.6i across c and 0.79 + 5.8i along c."]}, "run_times": {"this_property": ["r²SCAN single point with independent-particle optics (5 atoms, 686 k-points, 83 bands, k·p interpolation between the k-points): 68 s on 4 vCPUs (Intel Xeon)."]}}